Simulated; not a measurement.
{"formula": "BaZnOS", "space_group": "Pca2_1", "property": "spin–orbit splittings at the band edges", "method": {"name": "r²SCAN with spin–orbit coupling", "program": "dft", "known_error": "In our tests on 11 semiconductors with no atom heavier than tellurium, r²SCAN's split-off energies were typically 5% under the measured ones (in Carrier and Wei, arXiv:cond-mat/0403409), while its gaps are usually too narrow, and its spin splittings have had only one test against measurement (Sakano et al., arXiv:1205.3005)."}, "notes": ["The bands, and so the gap, were made self-consistent with spin–orbit coupling, with no atom moved.", "Coordinates of k are in the reciprocal axes of the conventional cell.", "The remaining notes are on the crystal's structure and ground state.", "The gap of an oxide of Zn, Cd, In or tetravalent Sn in r²SCAN is often half the real one."], "caution": "Some of these results are doubtful; see the notes after them.", "values": {"r²SCAN_gap_without_the_coupling_eV": 2.3, "r²SCAN_gap_with_the_coupling_eV": 2.27, "valence_top_at": "near k = (0.04, 0, 0)", "conduction_bottom_at": "Γ", "valence_spin_splitting_meV": 4, "valence_spin_splitting_coefficient_α_eV_Å": 0.06, "conduction_spin_splitting_meV": 0, "conduction_spin_splitting_coefficient_α_eV_Å": "under 0.05"}, "measured": ["Measured on ZnBaOS (orthorhombic): band gap 3.9 eV."], "structure": {"cell": {"a": 6.295, "b": 8.907, "c": 6.024}, "sites": [["Ba", "4a", 0.0216, 0.1988, 0], ["Zn", "4a", 0.0953, 0.5748, 0.0269], ["O", "4a", 0.1291, 0.535, 0.362], ["S", "4a", 0.0239, 0.836, 0.0019]], "relaxed_in": "r²SCAN", "starting_structure": "a calculated one from the Open Quantum Materials Database"}, "ground_state": {"method": "r²SCAN", "program": "dft", "energy_above_hull_meV_per_atom": 96, "magnetic_order": "none"}, "notes_on_the_results": {"notes": ["Without the coupling, the valence edge at Γ has three levels within 115 meV. With it, the second pair of levels there lies 33 meV lower than the first, and the third 154 meV lower. The closest fit to one threefold level has a split-off energy of 82 meV. That doesn't count as a value, since without the coupling another level lies only 74 meV beyond them, and may be among those pairs.", "Without the coupling, the conduction edge isn't a threefold level that lies clear of the other bands, so it gets no split-off energy.", "Spins at the valence edge: the band's two branches lie 4.4 meV apart. The edge lies 0.042 Å⁻¹ from Γ, where time reversal makes them meet, and 1.1 meV higher than the band there. Near Γ they part by 2αk, with a linear coefficient α of 0.06 eV Å along [1 0 0], under 0.05 along [0 1 0], and next to nothing at right angles to both. The spins keep mostly to one axis, along [1 0 0]. Their component along it makes up 98% of their squared length, with each direction of k weighted by its splitting squared. But the spin–orbit field that splits the branches keeps less to one axis than the spins do, since they follow it more fully along some axes than along others. The field's share, which is the largest α² over the sum of α² along α's three principal axes, is 91%, and counts as the overall share. Rashba's pattern makes up 36% of the spins' squared length, with the same weights.", "Spins at the conduction edge: the band's two branches lie within 1 meV of each other. Near Γ they have no splitting that is linear in k, or one with a coefficient under 0.05 eV Å. The fit gives about 0.042, which is too small to be resolved here.", "The remaining notes are on the crystal's structure and ground state.", "The crystal lies 96 meV per atom above another structure of this formula, a measured one (COD 4310117) in space group Cmcm."]}, "run_times": {"this_property": ["r²SCAN+SOC single point with band energies (16 atoms, 36 k-points, with a search for the band edges over many further k-points): 2.0 min on 16 vCPUs (Intel Xeon)."]}}